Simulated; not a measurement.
{"formula": "Ba2Co9O14", "space_group": "R-3", "property": "band gap", "method": {"name": "HSE06, without phonons or spin–orbit coupling", "program": "dft", "known_error": "In our tests on 44 magnetic insulators of 3d metals, HSE06 missed the measured gap, mostly an edge of absorption, by 0.7 eV on average, and was usually too wide."}, "notes": ["Those differ slightly, which adds to the error of any difference between the runs, and can by itself fail a check.", "Excitations within a partly filled d shell can absorb light far below this gap.", "Coordinates of k are in the reciprocal axes of the conventional cell.", "The remaining notes are on the crystal's structure and ground state.", "r²SCAN+U can choose the wrong magnetic order, or give one to a crystal that really has none.", "With a U, an order of the d orbitals can distort a crystal far more than it really does."], "caution": "Some of these results are doubtful; see the notes after them.", "values": {"band_gap_eV": 3.23, "gap_type": "direct", "valence_top_at": "zone-boundary point k = (0, 0.5, 1)", "conduction_bottom_at": "zone-boundary point k = (0, 0.5, 1)", "least_direct_gap_eV": 3.23, "sizes_of_the_largest_moments_within_atomic_spheres_μB": {"Co": 2.6}}, "structure": {"cell": {"a": 5.701, "c": 28.985}, "sites": [["Ba", "6c", 0, 0, 0.3824], ["Co", "3a", 0, 0, 0], ["Co", "3b", 0, 0, 0.5], ["Co", "6c", 0, 0, 0.0871], ["Co", "6c", 0, 0, 0.2662], ["Co", "9d", 0.5, 0, 0.5], ["O", "6c", 0, 0, 0.1998], ["O", "18f", 0.0265, 0.5127, 0.796], ["O", "18f", 0.0362, 0.5143, 0.6226]], "relaxed_in": "r²SCAN+U (U = 2.3 eV on Co)", "starting_structure": "a measured one from the Crystallography Open Database"}, "ground_state": {"method": "r²SCAN+U", "program": "dft", "energy_above_hull_meV_per_atom": 10, "band_gap_eV": 2.19, "magnetic_order": "ferromagnetic"}, "notes_on_the_results": {"notes": ["Both edges belong to the minority spin.", "HSE06's state is the lower of two that were found with the d or f orbitals filled differently, by 47 meV per atom.", "The remaining notes are on the crystal's structure and ground state.", "The crystal's structure is within 0.1 Å of space group R-3m.", "The crystal's relaxation began in space group R-3m with 25 atoms in the primitive cell, and didn't keep that symmetry."]}, "run_times": {"this_property": ["HSE06 single point with band energies, 2 runs (25 atoms, 32 k-points, bands at 2 k-points, spin-polarised): 8.7 to 24 min each on 16 vCPUs (AMD EPYC).", "PBEsol+U single point, 3 runs (25 atoms, 16 k-points, spin-polarised): 24 s to 3.4 min each on 4 vCPUs (AMD EPYC), summing to 4.6 min.", "PBEsol+U search for the lowest filling of the orbitals (25 atoms, 16 k-points, spin-polarised, light settings): 6.2 min on 4 vCPUs (AMD EPYC).", "PBEsol+U single point, 5 runs (25 atoms, 16 k-points, spin-polarised): 19 to 28 s each on 4 vCPUs (AMD EPYC), summing to 2.0 min.", "Together these used 9.5 vCPU-hours."]}}